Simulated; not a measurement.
{"formula": "LiHgAsCl6", "space_group": "C2", "property": "relaxed structure and formation energy", "method": {"name": "r²SCAN+rVV10", "program": "dft", "known_error": "On layered crystals in our tests, it missed measured formation enthalpies by 0.08 eV per atom and volumes by 1.9% on average. Its competing phases and elements may have used any of our builds. Put on one zero, their energies agreed within 0.13 meV per atom in nine of ten, but about one magnetic run in fifty ended in another state."}, "notes": ["The values with spin–orbit coupling rest on a further run, with no atom moved. All the others leave it out.", "The hull is built from a list of measured and predicted phases of these elements, in the same method. Most of those were relaxed by a learned potential and then loosely by DFT, which in a few left the potential's cell as it was.", "A label such as Cl1 counts that element's sites, in the structure's order.", "Our list of phases has no other structure of this formula, so none was compared.", "The gap of a halide in r²SCAN+rVV10 is typically 25 to 35% too narrow, by our tests."], "values": {"formation_energy_eV_per_atom": -1.1, "energy_above_hull_meV_per_atom": 57, "cohesive_energy_eV_per_atom": 2.58, "band_gap_eV": 2.62, "gap_is_direct": false, "least_direct_gap_eV": 2.72, "density_g_per_cm3": 3.73, "volume_Å3_per_atom": 24.48, "magnetic_order": "none", "formation_energy_with_spin_orbit_eV_per_atom": -1.097, "band_gap_with_spin_orbit_eV": 2.58, "least_direct_gap_with_spin_orbit_eV": 2.69, "dimensions_of_bonding": 2, "is_polar": true, "nearest_neighbours_Å": {"As–Cl": 2.27, "Hg–Cl": 2.35, "Li–Cl": 2.41}, "neighbours": {"Li": "6 Cl (2 at 2.41, 2 at 2.50 and 2 at 2.75 Å) [LiCl₆ octahedron, uneven bonds, angles 82 to 98°]", "Hg": "6 Cl (2 at 2.35, 2 at 2.95 and 2 at 3.14 Å, the nearest two 170° apart)", "As": "4 Cl (2 at 2.27 and 2 at 2.49 Å)", "Cl1": "1 Hg at 2.35 Å and 1 Li at 2.75 Å", "Cl2": "1 As at 2.27 Å, 1 Li at 2.50 Å and 1 Hg at 3.14 Å", "Cl3": "1 Li at 2.41 Å, 1 As at 2.49 Å and 1 Hg at 2.95 Å"}, "lowest_mixture_of_other_formulas": [{"formula": "AsCl3", "space_group": "P2_12_12_1", "share_of_atoms": 0.444, "formation_energy_eV_per_atom": -0.905, "structure_is_from": "the Materials Project"}, {"formula": "HgCl2", "space_group": "Pnma", "share_of_atoms": 0.333, "formation_energy_eV_per_atom": -0.845, "structure_is_from": "the Materials Project"}, {"formula": "LiCl", "space_group": "Fm-3m", "share_of_atoms": 0.222, "formation_energy_eV_per_atom": -2.126, "structure_is_from": "the Materials Project"}], "energy_above_that_mixture_meV_per_atom": 57}, "structure": {"cell": {"a": 6.266, "b": 11.736, "c": 6.042, "beta": 97.41}, "sites": [["Li", "2a", 0, 0, 0], ["Hg", "2b", 0, 0.3061, 0.5], ["As", "2a", 0, 0.6279, 0], ["Cl", "4c", 0.175, 0.8231, 0.2609], ["Cl", "4c", 0.1917, 0.4986, 0.2239], ["Cl", "4c", 0.2075, 0.1343, 0.2416]], "relaxed_in": "r²SCAN+rVV10", "before_relaxation": {"source": "a calculated one from the Alexandria database", "space_group": "P1", "cell": {"a": 6.57, "b": 6.73, "c": 6.804, "alpha": 81.11, "beta": 69.3, "gamma": 79.22}, "sites": [["Li", "1a", 0, 0, 0], ["Hg", "1a", 0.741, 0.3565, 0.5625], ["As", "1a", 0.425, 0.9225, 0.2174], ["Cl", "1a", 0.0484, 0.1383, 0.6179], ["Cl", "1a", 0.1834, 0.7226, 0.1948], ["Cl", "1a", 0.3363, 0.1642, 0.9729], ["Cl", "1a", 0.4651, 0.64, 0.5909], ["Cl", "1a", 0.7004, 0.1815, 0.2405], ["Cl", "1a", 0.727, 0.7566, 0.996]]}}, "notes_on_the_results": {"notes": ["DFT reaches this structure both by itself and after a learned potential has taken the relaxation's first steps. No distortion of lower symmetry was looked for, except any that an order of spins or orbitals brings, so the crystal may be unstable against one.", "The crystal's relaxation began in space group P1 with 9 atoms in the primitive cell, and ended within 0.03 Å of the higher symmetry of space group C2.", "Through its 6 Cl, Li shares edges with 2 As, and corners with 6 Hg. Through its 6 Cl, Hg shares corners with 6 Li and 4 As. Through its 4 Cl, As shares edges with 2 Li, and corners with 4 Hg.", "The strongest bonds, judged by their lengths, form layers, and the shortest contact between those is As–Cl at 2.91 Å.", "The formation energy is relative to bcc Li, solid Hg, grey As and Cl₂ molecules.", "No moments survive from a start with parallel spins.", "The band gap is indirect, from a point near k = (0.25, 0.03, 0.31) to a point near k = (0.3, 0.99, −0.31). The least direct gap lies at a point near k = (0.26, 1, −0.27). Here k is in the reciprocal axes of the conventional cell."]}, "run_times": {"relaxation_and_ground_state": ["The learned potential PET-MAD, first guess at the structure, which DFT may not use (9 atoms): 16 s on 4 vCPUs (AMD EPYC).", "r²SCAN+rVV10 single point (9 atoms, 48 k-points, spin-polarised): 8 s on 16 vCPUs (Intel Xeon).", "r²SCAN+rVV10 single point, 2 runs (9 atoms, 36 k-points): 18 s and 36 s (spin-polarised) on 4 vCPUs (Intel Xeon).", "r²SCAN+rVV10 relaxation, 5 runs (9 atoms): from 6 s (48 k-points, 2 steps) to 30 s (48 k-points, 16 steps) on 16 vCPUs (Intel Xeon), summing to 81 s.", "r²SCAN+rVV10 single point with band energies, 2 runs (9 atoms, 48 k-points): 11 s (bands at 76 k-points) and 20 s (bands at 198 k-points) on 16 vCPUs (Intel Xeon).", "r²SCAN+rVV10 single point with band energies (9 atoms, 48 k-points, bands at 15 k-points): 21 s on 4 vCPUs (Intel Xeon).", "r²SCAN+rVV10+SOC single point with band energies (9 atoms, 36 k-points, bands at 17 k-points): 9 s on 16 vCPUs (Intel Xeon).", "Together these used 40 vCPU-minutes."]}}